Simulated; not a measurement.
{"formula": "MnIO2", "space_group": "R-3m", "property": "magnetic ordering temperature, exchange couplings and magnons", "method": {"name": "r²SCAN linear response, with a classical Monte Carlo", "program": "The DFT code and UppASD 6.0.2"}, "notes": ["The spins are turned slightly, with all the electrons free to relax, and the energy is mapped on E = −Σ J e·e over pairs of unit vectors, so a positive J favours parallel spins.", "The response leaves out the U with which the crystal was relaxed.", "The Curie–Weiss temperature is much rougher than an ordering temperature, and can have the wrong sign where couplings compete.", "A coupling's neighbours are the number of such pairs that an atom of its first site has, on average.", "The values leave out spin–orbit coupling.", "The remaining notes are on the crystal's structure and ground state.", "r²SCAN+U can choose the wrong magnetic order, or give one to a crystal that really has none."], "caution": "Some of these results are doubtful; see the notes after them.", "structure": {"cell": {"a": 3.365, "c": 18.75}, "sites": [["Mn", "3a", 0, 0, 0], ["I", "3b", 0, 0, 0.5], ["O", "6c", 0, 0, 0.3868]], "relaxed_in": "r²SCAN+U (U = 1.7 eV on Mn)", "starting_structure": "a calculated one from the Alexandria database"}, "values": {"neel_temperature_K": 241, "mean_field_temperature_K": 308, "curie_weiss_temperature_K": 233, "model_keeps_the_order": true, "magnon_bandwidth_meV": 47, "mean_spins_with_what_they_induce_μB": {"Mn": 4.47}, "chief_couplings": [{"pair": "Mn–Mn", "distance_Å": 3.36, "neighbours": 6, "spins": "parallel", "J_meV": 9.8}, {"pair": "Mn–Mn", "distance_Å": 5.83, "neighbours": 6, "spins": "parallel", "J_meV": 0.7}, {"pair": "Mn–Mn", "distance_Å": 6.54, "neighbours": 6, "spins": "opposed", "J_meV": 2.0}, {"pair": "Mn–Mn", "distance_Å": 7.36, "neighbours": 6, "spins": "opposed", "J_meV": -2.6}, {"pair": "Mn–Mn", "distance_Å": 9.39, "neighbours": 12, "spins": "opposed", "J_meV": -0.8}]}, "ground_state": {"method": "r²SCAN+U", "program": "dft", "energy_above_hull_meV_per_atom": 319, "magnetic_order": "antiferromagnetic"}, "notes_on_the_results": {"notes": ["An oxide or a halide without a gap is often a false metal, whose couplings can be far from the real crystal's.", "In this calculation it is a metal.", "All of one atom's couplings add up to: Mn +79.6 meV. In such a sum each counts as positive where it favours this order. The model fades them out between 12 and 24 Å, and each sum is of the faded ones, though the chief couplings are given whole. In the model, parallel spins lie 9.7 meV per spin above this order, with the structure held.", "In the model this order is stable against every small turn, so no spiral, canting or other order lies lower.", "The magnons are from linear spin-wave theory without anisotropy, and long waves travel at 5.5 km/s in the fastest direction. The long waves' speed in the slowest direction couldn't be settled. But the long waves depend too much on distant couplings for that to be given as a value. The higher magnons would be broadened by the electrons' spin flips.", "The response is on a k-mesh of 1,024 points, with a smearing of 0.1 eV.", "A metal's distant couplings converge slowly. In our test on 142 metals of up to 16 atoms, by the force theorem, a k-mesh 1.5 times as fine, with the couplings faded out by 36 Å, changed the mean-field temperature by a median 1%. It changed those stiffnesses and magnon speeds that we would give as values by a median 3%, and one in ten by over 14%, and it reversed the order's stability against small turns in 9 of the metals.", "The remaining notes are on the crystal's structure and ground state.", "The crystal comes out as a metal with its U, which suits insulators: a U favours moments, and an order of charges or orbitals that would open a gap can be missed."]}, "run_times": {"this_property": ["r²SCAN single point (8 atoms, 128 k-points, spin-polarised, light settings): 22 s on 4 vCPUs (Intel Xeon).", "r²SCAN single point with exchange couplings (8 atoms, 1,024 k-points, spin-polarised): 14 min on 4 vCPUs (Intel Xeon).", "UppASD, classical Heisenberg Monte Carlo temperature scan with the model's ground state and spin waves (2 spins and 950 couplings per cell, supercells of some thousands of spins): 7.8 min on 2 vCPUs (Intel Xeon).", "Together these used 74 vCPU-minutes."]}}